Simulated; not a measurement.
{"formula": "C6H4Cl2N2NiO", "space_group": "P2/c", "property": "magnetic ordering temperature, exchange couplings and magnons", "method": {"name": "r²SCAN+rVV10 fit to collinear orders' energies, with a classical Monte Carlo", "program": "The DFT code and UppASD 6.0.2", "known_error": "On insulators in our tests, it came within a quarter of the measured ordering temperature for 8 of 17, and was mostly too high."}, "notes": ["These values belong to the calculated collinear order, which may well not be the real one, and another order would have others.", "The couplings are from the energies of collinear orders, with the relaxed crystal held. 17 runs were made, in cells of up to 96 atoms. The k-meshes have 36 to 80 points.", "The Curie–Weiss temperature is much rougher than an ordering temperature, and can have the wrong sign where couplings compete.", "A coupling's neighbours are the number of such pairs that an atom of its first site has, on average.", "With the same couplings, quantum spins S would have mean-field and Curie–Weiss temperatures (S + 1)/S times as large as these classical ones.", "For Cr, Mn, Fe and Ni, r²SCAN's couplings are about 1.2 to 2.2 times too strong (judging by Alaei et al., arXiv:2504.15764). Classical spins order too low, which partly hides that in the temperature.", "The remaining notes are on the crystal's structure and ground state.", "Without a U, the gap in r²SCAN+rVV10 of a compound with moments on an open d shell can be several times too narrow.", "r²SCAN+rVV10 can choose the wrong magnetic order, or give one to a crystal that really has none."], "caution": "Some of these results are doubtful; see the notes after them.", "values": {"neel_temperature_K": 12, "mean_field_temperature_K": 52, "curie_weiss_temperature_K": 30, "model_keeps_the_order": true, "magnon_bandwidth_meV": 30, "fastest_magnon_speed_km_per_s": 2.6, "mean_spins_with_what_they_induce_μB": {"Ni": 2.0}, "chief_couplings": [{"pair": "Ni–Ni", "distance_Å": 3.5, "neighbours": 2, "spins": "parallel", "J_meV": 6.72}, {"pair": "Ni–Ni", "distance_Å": 5.92, "neighbours": 2, "spins": "opposed", "J_meV": -1.44}, {"pair": "Ni–Ni", "distance_Å": 6.99, "neighbours": 2, "spins": "parallel", "J_meV": -1.4}]}, "structure": {"cell": {"a": 3.496, "b": 8.856, "c": 11.833, "beta": 95.26}, "sites": [["Ni", "2a", 0, 0, 0], ["C", "4g", 0.0283, 0.249, 0.1908], ["C", "4g", 0.0378, 0.4847, 0.6917], ["C", "4g", 0.0674, 0.3854, 0.131], ["O", "2e", 0, 0.02, 0.25], ["N", "4g", 0.0391, 0.1066, 0.157], ["H", "4g", 0.072, 0.3763, 0.6514], ["H", "4g", 0.1258, 0.3835, 0.043], ["Cl", "4g", 0.4848, 0.1646, 0.9375]], "relaxed_in": "r²SCAN+rVV10", "starting_structure": "a measured one from the Crystallography Open Database"}, "ground_state": {"method": "r²SCAN+rVV10", "program": "dft", "energy_above_hull_meV_per_atom": 385, "magnetic_order": "antiferromagnetic"}, "notes_on_the_results": {"notes": ["They are fitted to E = −Σ J e·e over pairs of unit vectors, so a positive J favours parallel spins. There are 6 couplings, out to 8.9 Å, which take in those of longer bonds. Of the couplings, 3 are too small to tell from none, and taken as none. The fit misses the energies by 0.04 meV per spin, where those energies span 16 meV per spin.", "All of one atom's couplings add up to: Ni +13.5 meV. In such a sum each counts as positive where it favours this order. In the model, parallel spins lie 2.9 meV per spin above this order, with the structure held.", "In the model this order is stable against every small turn, so no spiral, canting or other order lies lower.", "In one direction its order has next to no stiffness, since its layers or chains are hardly coupled or since couplings cancel, and a lone layer or chain of such spins never quite orders. So the Monte Carlo's figure is only an estimate: the temperature at which the order spreads across the finite sample that was simulated, or across one of its layers. Whether and where the real crystal orders would depend on its anisotropy and on quantum fluctuations, which are left out.", "The magnons are from linear spin-wave theory without anisotropy. The long waves' speed in the slowest direction couldn't be settled."]}, "run_times": {"this_property": ["r²SCAN+rVV10 single point, 2 runs (32 atoms, 80 k-points, spin-polarised): 54 s to 2.7 min each on 4 vCPUs (Intel Xeon).", "r²SCAN+rVV10 single point, 15 runs (spin-polarised): from 41 s (64 atoms, 40 k-points) to 4.0 min (96 atoms, 36 k-points) on 16 vCPUs (Intel Xeon), summing to 22 min.", "UppASD, classical Heisenberg Monte Carlo temperature scan with the model's ground state and spin waves, 2 runs (2 spins and 6 couplings per cell, supercells of some thousands of spins): 51 s to 1.9 min each on 16 vCPUs.", "Together these used 6.9 vCPU-hours."]}}